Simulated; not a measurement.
{"film": "amorphous In–Ga–Zn oxide (In:Ga:Zn = 5:1:6)", "defect": "one added H", "method": "Plane-wave PAW DFT in VASP 6.6.1, with the potentials In_d, Ga_d_GW, Zn, O and H, at 450 eV, in a periodic amorphous cell of about 72 metal atoms, made self-consistent at the one k-point (¼, ¼, ¼). Each run begins with a rough one in PBEsol, which in a charged cell gives a BRMIX warning, as it starts from neutral atoms. Every run is a single point at a structure that r²SCAN relaxed in our DFT code, in a cell that a learned potential had quenched. A defect's structure is a minimum from a search about one site. It needn't be the lowest there, nor its charge the stable one. The cell has one defect for about 100 O, and a uniform background cancels any charge. Its O are matched to the perfect film's by the least movement, which also names any vacant site, and a distance from the defect is from the nearest of that site and its H. The O K edge is the absorption of X-rays by one O's 1s electron, in the dipole approximation, as the mean of three polarisations. The cell is made self-consistent, without spin, with a whole 1s electron or half of one taken from that O and from the cell, in the meta-GGA r²SCAN or LAK. With that density held, the empty levels are found at four special k-points. A line's energy is its level, plus the cost in total energy of the whole hole in the same functional, plus one constant for each method, which puts crystalline ZnO's highest peak at 537.6 eV, the median of seven published spectra, which span 1.1 eV. Lines are Gaussians, 1 eV wide at half height, and there are no vibrations or excitations of a second electron. Everything is for 528 to 548 eV. The edge is where the cross-section first reaches 0.25 Mb, the mean energy is weighted by it, and a peak is a maximum that stands out by 3% of the highest. An initial-state shift is the depth of r²SCAN's 1s level with no hole, less the mean in the perfect cell. For that, the levels of the half of the atoms that lie furthest from the defect are aligned with the perfect cell's. The O is the hydroxyl's, or at a vacancy the one within 4 Å whose level the vacancy changes most, up or down. It's compared with the O at the same site of the perfect film. A film's spectrum would be the mean over all its O. The initial-state shifts aren't corrected for the charged defect's periodic images or background. In, Ga and Zn count as bonded to O within 2.65, 2.35 and 2.5 Å, and to H within 2.45, 2.2 and 2.25, and H to O within 1.3.", "film's_making": "The film is modelled by 7 cubic, periodic and stoichiometric cells of 162 atoms, with no surface and no hydrogen of their own. A learned potential cooled each from a melt, at 10 K/ps from 1,900 to 700 K, at no pressure. 1 more of this film's cells was dropped for beginning to crystallise. r²SCAN relaxed the cells to zero pressure, though a cube keeps a shear stress of about 1 GPa, and aged them: it put a vacancy (neutral, and +2) or a proton at each O, or a hydride beside each metal atom, relaxed, undid that and relaxed again, and kept any form that was over 0.04 eV lower with no O–O or metal–metal bond. A wider search can still find lower ones. A sputtered or ALD film isn't made so, and its structure may differ.", "known_errors": "At three sites in r²SCAN with a whole hole, a 3×3×3 mesh in place of the four k-points changed the cross-section by 1% on average, and moved the edge and peaks by at most 0.1 eV, though a faint peak can come or go. No larger cell was tried, and no second code has repeated a spectrum.", "lab_check": "Six measured peaks of crystalline β-Ga₂O₃, In₂O₃ and Mg(OH)₂ were compared with our nearest ones. On the scale that we had fixed beforehand, from the highest peaks of ZnO and MgO, r²SCAN's with a whole hole were 1.0 eV off on average, or 30% of the peaks' spacing, which misses our bar of 15%. That matched different peaks of MgO, so after seeing the spectra we set the scale here on ZnO alone. On it the miss is 0.5 eV (15%) with a whole hole in either functional, which is no fresh test. Half a hole does as well on the oxides, but gives no separate first peak in the hydroxide. The heights weren't checked, and we found no measured spectrum of a film like these or of a defect.", "series": "O K edges: added H atoms in amorphous In–Ga–Zn oxide (In:Ga:Zn = 5:1:6)", "cell": {"name": "cell 2, site 133", "atoms_with_no_defect": "In30 Ga6 Zn36 O90", "side_Å": 12.76, "film's_density_g/cm³": 6.14}, "charge": "+1", "hydrogen_is": "a hydroxyl", "atoms_within_4_Å_of_the_defect_or_described_below,_by_their_numbers_in_this_cell,_xyz_in_Å": "H 162: 0.00 0.00 0.00; O 96: -0.78 0.10 -0.59; O 149: 1.27 0.02 1.53; Zn 51: -2.52 0.28 0.59; Ga 34: -1.13 1.80 -1.67; Zn 60: 2.15 1.61 -0.69; Zn 37: 0.11 -1.12 2.58; O 125: -1.64 -0.20 2.32; In 7: -1.26 -1.25 -2.29; O 101: 0.74 2.02 -2.03; O 80: 3.03 -0.06 -1.06; O 158: -0.15 -2.80 1.75; Ga 33: 1.53 1.55 2.56; Zn 62: 3.17 -0.52 1.14; O 77: -2.99 1.47 -0.87; O 119: 0.71 -1.29 -3.12; O 133: -2.96 -1.72 0.46; O 122: -1.37 0.69 -3.22; Zn 40: -1.66 -3.15 0.61; O 114: -1.23 -3.13 -1.32; O 135: -0.03 2.50 2.70; Zn 59: 1.49 -3.25 0.92; Ga 32: -1.54 1.51 3.11; In 15: 2.59 -1.80 -2.10; O 83: 2.81 2.13 1.39", "O": "atom 96", "is": "a hydroxyl's O", "neighbours_(and_how_many_O_each_metal_has)": "Ga at 2.05 Å (5 O), Zn at 2.12 Å (5 O), In at 2.22 Å (5 O); H at 0.984 Å", "from_the_defect_Å": 0.98, "in_the_perfect_film": "Ga at 1.91 Å (5 O), Zn at 1.94 Å (4 O), In at 2.08 Å (5 O)", "moved_from_there_Å": 0.2, "initial-state_shift_in_r²SCAN_eV": 1.29, "of_which_the_change_from_the_perfect_film_eV": 1.63, "absorption_in_the_perfect_film": {"cross-section_in_Mb_at_every_0.5_eV_from_528_eV": {"r²SCAN, whole hole": "0.00 0.00 0.00 0.01 0.04 0.11 0.21 0.33 0.41 0.56 0.68 0.72 0.83 0.89 0.72 0.52 0.48 0.59 0.71 0.77 0.77 0.78 0.81 0.72 0.63 0.59 0.54 0.50 0.48 0.46 0.43 0.41 0.38 0.35 0.31 0.32 0.35 0.36 0.35 0.33 0.33", "r²SCAN, half a hole": "0.00 0.00 0.00 0.03 0.07 0.14 0.25 0.34 0.43 0.55 0.62 0.75 0.98 1.01 0.74 0.55 0.55 0.64 0.74 0.83 0.87 0.98 0.97 0.85 0.81 0.74 0.70 0.69 0.67 0.61 0.54 0.49 0.45 0.40 0.39 0.42 0.43 0.41 0.39 0.37 0.39", "LAK, whole hole": "0.00 0.00 0.00 0.01 0.04 0.12 0.22 0.34 0.43 0.60 0.68 0.70 0.80 0.84 0.67 0.49 0.48 0.61 0.70 0.73 0.73 0.75 0.78 0.70 0.61 0.57 0.52 0.49 0.47 0.46 0.43 0.39 0.37 0.34 0.30 0.31 0.35 0.36 0.35 0.34 0.34"}, "peaks_in_eV_(and_Mb)": {"r²SCAN, whole hole": "534.4 (0.89), 538.9 (0.81), 546.4 (0.36)", "r²SCAN, half a hole": "534.3 (1.05), 538.7 (1.00), 545.8 (0.43)", "LAK, whole hole": "534.3 (0.85), 538.9 (0.78), 546.4 (0.36)"}, "edge_eV": {"r²SCAN, whole hole": 531.15, "r²SCAN, half a hole": 531.02, "LAK, whole hole": 531.11}, "mean_energy_eV": {"r²SCAN, whole hole": 538.54, "r²SCAN, half a hole": 538.77, "LAK, whole hole": 538.52}}, "absorption_with_the_defect": {"cross-section_in_Mb_at_every_0.5_eV_from_528_eV": {"r²SCAN, whole hole": "0.00 0.00 0.00 0.00 0.00 0.00 0.00 0.00 0.01 0.04 0.09 0.21 0.36 0.59 0.83 0.89 0.95 1.04 0.97 0.97 1.20 1.27 1.04 0.93 0.93 0.84 0.71 0.61 0.51 0.42 0.39 0.42 0.46 0.46 0.42 0.37 0.33 0.30 0.26 0.28 0.37", "r²SCAN, half a hole": "0.00 0.00 0.00 0.00 0.00 0.00 0.00 0.01 0.03 0.06 0.14 0.22 0.30 0.45 0.57 0.66 0.85 0.92 0.75 0.66 0.84 1.12 1.23 1.28 1.25 1.22 1.12 0.93 0.76 0.62 0.57 0.63 0.67 0.63 0.53 0.45 0.38 0.32 0.32 0.39 0.47", "LAK, whole hole": "0.00 0.00 0.00 0.00 0.00 0.00 0.00 0.00 0.01 0.04 0.09 0.20 0.38 0.63 0.88 0.90 0.93 1.02 0.97 0.98 1.16 1.21 1.00 0.86 0.87 0.80 0.70 0.60 0.50 0.41 0.37 0.39 0.44 0.45 0.42 0.38 0.34 0.31 0.27 0.27 0.35"}, "peaks_in_eV_(and_Mb)": {"r²SCAN, whole hole": "536.5 (1.04), 538.3 (1.29), 544.2 (0.46)", "r²SCAN, half a hole": "536.4 (0.93), 539.6 (1.28), 544.0 (0.67)", "LAK, whole hole": "536.5 (1.02), 538.3 (1.23), 544.3 (0.46)"}, "edge_eV": {"r²SCAN, whole hole": 533.66, "r²SCAN, half a hole": 533.73, "LAK, whole hole": 533.66}, "mean_energy_eV": {"r²SCAN, whole hole": 539.46, "r²SCAN, half a hole": 540.16, "LAK, whole hole": 539.43}}, "change_from_the_perfect_film_eV": {"edge": {"r²SCAN, whole hole": 2.51, "r²SCAN, half a hole": 2.72, "LAK, whole hole": 2.55}, "mean energy": {"r²SCAN, whole hole": 0.92, "r²SCAN, half a hole": 1.39, "LAK, whole hole": 0.92}}, "run_times": ["r²SCAN ground state, with core levels and field gradients, in VASP, 2 runs (162 to 163 atoms): 488 to 599 s each on 16 vCPUs (AMD EPYC).", "r²SCAN single point with a core hole, and its absorption at that density, in VASP, 2 runs (162 to 163 atoms): 1,779 to 2,516 s each on 16 vCPUs (AMD EPYC).", "r²SCAN single point with half a core hole, and its absorption at that density, in VASP, 2 runs (162 to 163 atoms): 1,822 to 1,949 s each on 16 vCPUs (Intel Xeon).", "LAK single point with a core hole, and its absorption at that density, in VASP, 2 runs (162 to 163 atoms): 1,214 to 1,318 s each on 16 vCPUs (AMD EPYC).", "LAK ground state, with core levels and field gradients, in VASP, 2 runs (162 to 163 atoms): 751 to 936 s each on 16 vCPUs (AMD EPYC)."]}